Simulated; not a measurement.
{"formula": "La8GeAs3Se4", "space_group": "R-3m", "property": "electron–phonon coupling and superconductivity", "method": {"name": "Harmonic phonons and their coupling to the electrons by linear response in r²SCAN, without spin–orbit coupling, and then the isotropic Eliashberg equations, with an assumed μ* of 0.13, the conventional value (arXiv:cond-mat/9604124), which we take at the phonons' root mean square energy", "program": "dft", "known_error": "In our tests on 39 superconductors it gave 0.3 to 5.5 times the measured transition temperature, and typically 1.3 times, on 20 its λ was typically 1.5 times the value inferred from experiment, and a few metals that hardly superconduct, or don't, got transitions of up to 12 K."}, "notes": ["The mesh of phonons stands for a supercell 12 Å wide. The electrons' smearing of 0.4 eV, with which the phonons were calculated, can hide a weak charge-density wave. For the sums over the Fermi surface, the phonons and their coupling were interpolated onto a much denser mesh.", "With an eighth of the points on the mesh for the Fermi surface, λ comes out within 1%. The full mesh's density of states is within 3% of the converged one. The phonons' own mesh wasn't refined. At q = (0, 0, 1.5) and q = (0.5, 0, 0.5) in the reciprocal axes of the cell that is given, where a distortion would double the primitive cell, the phonons are merely interpolated, so an instability there could be missed.", "A transition temperature of zero means that none was found down to 0.1 K."], "values": {"electron_phonon_coupling_lambda": 0.23, "lambda_by_the_element_that_moves": {"La": 0.12, "Ge": 0.01, "As": 0.04, "Se": 0.05}, "three_lowest_branches_share_of_lambda_percent": 3, "most_strongly_coupled_share_of_the_zone_that_gives_half_of_lambda_percent": 46, "superconducting_temperature_K": 0.0, "superconducting_temperature_at_other_mu_star_K": {"0.10": 0, "0.16": 0}, "superconducting_temperature_anisotropic_K": 0.0, "sommerfeld_coefficient_with_phonon_enhancement_mJ_per_K2_per_mol_of_formula_units": 16, "states_of_both_spins_at_fermi_level_per_eV_per_atom": 0.34, "plasma_energy_eV": 3.7, "root_mean_square_fermi_speed_1e6_m_per_s": 0.68, "coupling_weighted_logarithmic_mean_phonon_energy_meV": 15, "coupling_weighted_root_mean_square_phonon_energy_meV": 16, "lambda_times_mean_square_phonon_energy_meV2": 58, "phonon_energy_below_which_half_of_lambda_lies_meV": 16, "highest_phonon_energy_meV": 22}, "structure": {"cell": {"a": 8.691, "c": 21.285}, "sites": [["La", "6c", 0, 0, 0.253], ["La", "18h", 0.1658, 0.8342, 0.0803], ["Ge", "3a", 0, 0, 0], ["As", "9e", 0.5, 0, 0], ["Se", "3b", 0, 0, 0.5], ["Se", "9d", 0.5, 0, 0.5]], "relaxed_in": "r²SCAN+rVV10", "starting_structure": "a calculated one from the Alexandria database"}, "ground_state": {"method": "r²SCAN+rVV10", "program": "dft", "energy_above_hull_meV_per_atom": 1, "magnetic_order": "none"}, "notes_on_the_results": {"notes": ["The values aren't for the structure given, but for the one to which it relaxes again in r²SCAN without dispersion forces, where its volume is 1.3% larger."]}, "run_times": {"this_property": ["r²SCAN single point (16 atoms, 3×3×3 k-mesh): 13 s on 4 vCPUs (Intel Xeon).", "r²SCAN single point (16 atoms, 6×6×6 k-mesh): 21 s on 16 vCPUs (Intel Xeon).", "r²SCAN relaxation (16 atoms, 108 k-points, 5 steps): 8 s on 16 vCPUs (AMD EPYC).", "r²SCAN DFPT electron–phonon coupling with its ground state, Boltzmann resistivity and Eliashberg equations (16 atoms, 108 k-points, 4-point q-mesh, 2,048-point fine k- and q-mesh): 1.8 h on 60 vCPUs (Intel Xeon).", "Together these used 106 vCPU-hours."]}}